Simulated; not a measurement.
{"material": "amorphous SiO₂/largely crystalline HfO₂ with an oxide layer of 75% W and 25% Yb", "family": "dipole layers between amorphous silica and largely crystalline hafnia", "design": {"dopant": "W", "codopant": "Yb", "share": 25}, "added_cations_1e14_per_cm2": {"W": 5.44, "Yb": 1.81}, "method": "Learned potentials made this structure. NEP89 quenched the two films, and PET-MAD relaxed them, and then, with every mass set to 25 u, melted the middle of the stack at 5000 K, held it at 3200 K for 4.5 ps, cooled it to 1400 K in 9 ps and then to 100 K, and relaxed it. r²SCAN in VASP at 420 eV (PAW, Γ point, dipole correction) then relaxed it for up to 12 steps, towards 0.12 eV/Å. Atoms tagged 0 stayed where the potentials put them, and those tagged 2 moved as one body. A threshold shift is the vacuum step of a blank, which is the same stack with a layer of HfO₂, less this stack's. The learned potential is poor for open 4f shells, so it melted Lu in place of Yb, and only the DFT relaxation tells the two apart. There Yb is trivalent, with its 4f electrons held in the core, so their levels are left out of the gap. Our DFT code has no PAW file of Eu, Gd or Yb with 4f in the core, so VASP calculated these cells. The undoped ones are our DFT code's.", "check_against_measurements": "This method missed its check: for six elements, differences between mean shifts were 0.32 V off, where 0.25 was allowed and predicting no change gives 0.44. That supports a large change's direction, and not its size. The other quantities are unchecked. No measured shift was compared for W. No measured shift was compared for Yb.", "limits": "There is no silicon channel, gate metal or fixed charge, and the layer was put at the interface by hand. The potentials have no explicit long-range electrostatics. PET-MAD's energies favour large dipoles more than r²SCAN's do, so it probably exaggerates differences between layers. The slab's free faces can set its gap. The melt's height is fixed by an assumed volume for each oxide, which the added thickness mostly repeats.", "note": "This is one small glass. Its step scatters from glass to glass by 0.6 to 1.2 V, depending on the layer, so only the mean of many is a prediction. A state's shares are of its weight inside VASP's PAW spheres, and another division would give other shares.", "zero_of_the_shifts": "The blank only adds HfO₂ to HfO₂, which should shift nothing, yet its vacuum step lies 0.26 ± 0.05 V from that of the stack with no layer, for an unknown cause. So the zero of these shifts is unsure by about that much, and those from the blank were mostly more negative than the measured ones. This layer's mean shift is negative from the blank and positive from the stack with no layer, so the calculation doesn't show which way it moves a threshold.", "threshold_shift_of_all_cells_V": {"mean": -0.183, "standard_error": 0.09, "cells": 126, "mean_from_the_stack_with_no_layer": 0.083}, "r2SCAN": {"vacuum_step_hafnia_less_silica_eV": -0.657, "slab_gap_eV": 2.518, "highest_filled_state_shares": {"Si": 0.0, "O": 0.89, "Hf": 0.11, "Yb": 0.0, "W": 0.0}, "lowest_empty_state_shares": {"Si": 0.0, "O": 0.2, "Hf": 0.07, "Yb": 0.01, "W": 0.71}, "threshold_shift_V": 0.261, "largest_force_left_eV_per_angstrom": 0.554, "dopants": {"W": {"effective_coordination_number": 4.68, "oxygen_bond_angstrom": 1.855, "share_of_its_oxygens_on_Si": 0.28, "share_of_its_oxygens_on_Hf": 0.55}, "Yb": {"effective_coordination_number": 5.21, "oxygen_bond_angstrom": 2.208, "share_of_its_oxygens_on_Si": 0.45, "share_of_its_oxygens_on_Hf": 0.36}}, "Si_O_Si_bridges": 41, "oxygens_on_one_Si": 15, "O_O_bonds": 0}, "structure_from_the_learned_potentials": {"cell_angstrom": [10.5, 10.5, 31.0], "elements": "Si O O Si Si Si Si O O Si Si O Si O O O O O O Si O O Si O O O O Si O Si O Si O O O O O O Si O O O Si O Si O Si Si O Si O Si Si O O Si O O O O O O O Si O Si O O O O O O O O O O Hf O O O O O O Hf Hf O Hf Hf Hf Hf O Hf O O Hf Hf Hf O O O O O O Hf Hf O O O O O O O Hf O O Hf O O O O O Hf O Hf O O O O O O O Hf O Hf O Hf Hf O O O Hf O Hf Hf O O O Yb O O O O O O Yb W O O O W O O W O W O W O O W O O O", "tags": "11100111110010101000110110011010100010101011100001110010100110110111010111121121121111111211121121112122112111212211122121112212122112112111221111111111111111111111111111111", "positions_angstrom": [[10.251, 0.337, 11.04], [2.049, 4.23, 12.837], [3.356, 6.553, 12.578], [3.596, 3.694, 6.468], [5.059, 10.08, 8.288], [2.346, 9.606, 16.356], [2.505, 5.411, 11.808], [9.634, 9.681, 12.004], [9.417, 1.735, 11.069], [0.642, 7.841, 15.005], [6.963, 6.134, 8.056], [6.933, 4.547, 8.346], [8.602, 8.428, 12.124], [4.485, 0.013, 5.078], [1.204, 6.902, 16.243], [4.47, 0.942, 7.592], [4.807, 1.517, 17.373], [0.477, 1.61, 7.735], [4.698, 9.013, 7.141], [1.615, 8.083, 6.927], [2.293, 7.446, 19.717], [10.056, 5.891, 9.228], [4.222, 6.594, 6.421], [9.869, 4.495, 11.574], [7.679, 3.654, 10.762], [10.227, 4.294, 7.078], [6.672, 10.283, 8.455], [3.98, 8.047, 12.366], [4.074, 1.034, 11.84], [5.058, 1.201, 6.075], [10.098, 2.559, 13.315], [3.952, 9.093, 5.677], [10.034, 10.351, 9.532], [4.401, 7.62, 5.141], [2.312, 8.982, 5.718], [0.42, 6.954, 6.855], [1.792, 8.982, 14.925], [8.428, 6.353, 7.353], [3.009, 3.701, 9.326], [5.656, 6.439, 7.164], [9.243, 7.059, 11.486], [4.059, 3.789, 8.016], [4.463, 1.361, 10.294], [3.171, 2.177, 9.805], [7.07, 3.172, 9.297], [4.502, 2.638, 5.624], [7.608, 0.792, 7.556], [0.862, 3.185, 7.552], [8.03, 2.126, 8.427], [6.293, 7.501, 10.726], [1.313, 0.604, 11.388], [10.21, 5.92, 10.839], [9.959, 5.845, 7.594], [2.048, 3.235, 6.452], [7.248, 8.697, 11.25], [10.395, 0.1, 7.989], [6.798, 7.194, 9.242], [1.39, 3.783, 8.979], [3.802, 5.15, 5.82], [4.756, 7.914, 10.908], [4.466, 10.3, 9.757], [8.996, 0.065, 7.127], [7.939, 0.664, 13.83], [2.655, 0.317, 12.278], [0.916, 9.347, 7.728], [9.132, 3.084, 11.898], [5.766, 2.276, 9.848], [2.834, 9.212, 12.26], [6.688, 1.162, 6.24], [1.253, 6.203, 11.158], [2.917, 7.122, 7.336], [6.447, 6.033, 11.453], [3.411, 7.833, 22.23], [6.43, 10.468, 19.109], [8.487, 5.305, 18.709], [6.866, 0.286, 25.922], [1.546, 2.849, 14.13], [6.694, 9.651, 16.526], [8.796, 6.062, 24.282], [1.599, 3.514, 21.227], [3.468, 3.665, 19.289], [10.06, 4.021, 23.541], [0.141, 2.345, 15.641], [5.124, 6.932, 21.343], [5.467, 3.715, 20.112], [5.094, 3.833, 12.686], [8.551, 9.153, 17.06], [2.758, 9.296, 20.774], [0.206, 2.391, 22.402], [5.394, 5.862, 24.791], [7.798, 7.196, 16.65], [5.792, 2.381, 22.868], [1.515, 5.588, 18.237], [3.706, 9.453, 24.75], [8.098, 1.444, 19.696], [10.474, 5.944, 22.908], [7.732, 7.64, 23.576], [4.095, 10.334, 21.994], [4.018, 9.942, 16.038], [9.725, 8.397, 15.624], [6.778, 4.863, 25.766], [3.354, 0.114, 19.303], [0.498, 7.563, 24.046], [5.626, 9.904, 24.731], [2.046, 5.239, 20.127], [6.558, 8.339, 21.968], [7.54, 2.728, 23.832], [6.117, 6.256, 22.995], [9.25, 10.368, 18.641], [9.206, 7.681, 22.072], [2.118, 2.525, 23.667], [0.365, 5.831, 20.984], [2.87, 0.597, 23.494], [6.192, 7.932, 24.902], [3.122, 3.042, 15.452], [6.044, 10.093, 21.136], [2.939, 8.426, 17.454], [6.511, 0.318, 23.114], [4.752, 4.149, 23.768], [6.348, 1.657, 20.935], [3.64, 6.593, 25.294], [3.054, 4.052, 22.849], [0.606, 9.122, 21.068], [9.287, 8.68, 20.202], [8.675, 9.319, 24.193], [10.019, 0.854, 23.637], [5.234, 1.21, 14.591], [9.031, 2.449, 25.871], [6.517, 4.991, 17.179], [1.967, 5.688, 23.259], [4.586, 1.339, 24.318], [4.976, 9.703, 18.022], [5.385, 7.653, 17.687], [8.308, 0.978, 24.752], [8.257, 10.169, 21.003], [10.326, 9.344, 23.039], [8.432, 4.105, 24.967], [9.366, 2.217, 21.001], [1.775, 0.861, 21.621], [4.092, 2.643, 21.596], [2.59, 7.721, 24.049], [1.585, 9.652, 23.798], [2.656, 1.97, 20.029], [0.256, 1.082, 17.35], [7.715, 7.943, 19.055], [6.925, 3.024, 18.844], [2.342, 1.11, 13.678], [6.302, 9.747, 14.393], [5.9, 5.856, 19.702], [5.004, 8.452, 13.512], [3.775, 5.359, 21.244], [3.318, 4.762, 10.51], [9.187, 2.508, 18.041], [0.136, 6.836, 13.895], [8.683, 6.52, 14.769], [3.994, 1.476, 15.82], [0.914, 9.563, 17.316], [9.103, 4.772, 16.167], [4.759, 8.641, 20.084], [8.222, 4.02, 17.525], [1.139, 1.934, 18.842], [10.199, 7.749, 18.539], [1.392, 7.394, 18.015], [7.987, 8.248, 13.616], [6.738, 6.603, 18.095], [6.369, 4.017, 21.732], [6.627, 4.529, 12.506], [9.137, 0.456, 16.057], [2.171, 0.801, 16.362], [8.84, 1.85, 14.772], [6.974, 5.412, 13.995], [7.671, 2.72, 15.752], [7.914, 3.178, 13.051]]}, "structure_after_r2SCAN": {"cell_angstrom": [10.5, 10.5, 31.0], "elements": "Si O O Si Si Si Si O O Si Si O Si O O O O O O Si O O Si O O O O Si O Si O Si O O O O O O Si O O O Si O Si O Si Si O Si O Si Si O O Si O O O O O O O Si O Si O O O O O O O O O O Hf O O O O O O Hf Hf O Hf Hf Hf Hf O Hf O O Hf Hf Hf O O O O O O Hf Hf O O O O O O O Hf O O Hf O O O O O Hf O Hf O O O O O O O Hf O Hf O Hf Hf O O O Hf O Hf Hf O O O Yb O O O O O O Yb W O O O W O O W O W O W O O W O O O", "tags": "11100111110010101000110110011010100010101011100001110010100110110111010111121121121111111211121121112122112111212211122121112212122112112111221111111111111111111111111111111", "positions_angstrom": [[10.591, 0.173, 11.042], [2.444, 4.166, 12.925], [3.695, 6.493, 12.589], [3.596, 3.694, 6.468], [5.059, 10.08, 8.288], [3.349, 9.312, 16.487], [2.8, 5.357, 11.862], [10.025, 9.501, 12.007], [9.988, 1.641, 11.348], [1.466, 7.61, 15.185], [6.963, 6.134, 8.056], [6.933, 4.547, 8.346], [8.998, 8.269, 12.207], [4.485, 0.013, 5.078], [1.992, 6.633, 16.411], [4.47, 0.942, 7.592], [5.696, 1.575, 17.428], [0.477, 1.61, 7.735], [4.698, 9.013, 7.141], [1.615, 8.083, 6.927], [3.404, 7.208, 19.861], [10.149, 5.872, 9.25], [4.222, 6.594, 6.421], [10.124, 4.315, 11.553], [7.622, 3.759, 10.669], [10.227, 4.294, 7.078], [6.672, 10.283, 8.455], [4.383, 7.977, 12.51], [4.258, 1.06, 11.84], [5.058, 1.201, 6.075], [10.584, 2.664, 13.683], [3.952, 9.093, 5.677], [10.081, 10.379, 9.552], [4.401, 7.62, 5.141], [2.312, 8.982, 5.718], [0.42, 6.954, 6.855], [2.699, 8.677, 15.11], [8.428, 6.353, 7.353], [3.029, 3.673, 9.332], [5.656, 6.439, 7.164], [9.581, 6.855, 11.658], [4.059, 3.789, 8.016], [4.5, 1.362, 10.265], [3.167, 2.144, 9.807], [7.055, 3.185, 9.274], [4.502, 2.638, 5.624], [7.608, 0.792, 7.556], [0.862, 3.185, 7.552], [8.03, 2.126, 8.427], [6.591, 7.45, 10.829], [1.69, 0.256, 11.222], [10.47, 5.763, 10.842], [9.959, 5.845, 7.594], [2.048, 3.235, 6.452], [7.646, 8.572, 11.354], [10.395, 0.1, 7.989], [6.894, 7.15, 9.288], [1.39, 3.783, 8.979], [3.802, 5.15, 5.82], [5.099, 7.988, 11.034], [4.451, 10.288, 9.749], [8.996, 0.065, 7.127], [8.713, 0.455, 14.145], [2.934, 0.186, 12.272], [0.916, 9.347, 7.728], [9.72, 2.917, 12.246], [5.77, 2.263, 9.781], [3.239, 9.129, 12.473], [6.688, 1.162, 6.24], [1.504, 6.062, 11.182], [2.917, 7.122, 7.336], [6.723, 6.057, 11.645], [4.522, 7.579, 22.376], [7.467, 10.226, 19.222], [9.522, 5.121, 18.806], [8.001, 0.014, 26.058], [2.208, 2.772, 14.273], [7.575, 9.39, 16.682], [9.931, 5.79, 24.417], [2.728, 3.245, 21.369], [4.562, 3.427, 19.453], [11.195, 3.75, 23.676], [1.007, 2.075, 15.838], [6.235, 6.705, 21.525], [6.543, 3.523, 20.316], [5.564, 3.831, 12.929], [9.41, 8.908, 17.261], [3.848, 9.039, 20.924], [1.352, 2.122, 22.563], [6.529, 5.59, 24.927], [8.7, 6.957, 16.741], [6.933, 2.116, 23.015], [2.662, 5.282, 18.391], [4.841, 9.182, 24.885], [9.196, 1.202, 19.888], [11.607, 5.673, 23.059], [8.868, 7.368, 23.711], [5.209, 10.07, 22.131], [5.006, 9.768, 16.293], [10.596, 8.264, 15.81], [7.913, 4.592, 25.901], [4.425, -0.166, 19.429], [1.633, 7.291, 24.181], [6.761, 9.633, 24.867], [3.187, 4.994, 20.291], [7.682, 8.081, 22.109], [8.675, 2.457, 23.968], [7.234, 5.999, 23.137], [10.327, 10.108, 18.804], [10.327, 7.426, 22.215], [3.253, 2.253, 23.802], [1.504, 5.555, 21.145], [4.005, 0.325, 23.63], [7.327, 7.661, 25.037], [3.884, 2.836, 15.425], [7.16, 9.831, 21.278], [3.986, 8.017, 17.444], [7.646, 0.046, 23.25], [5.887, 3.877, 23.904], [7.48, 1.381, 21.102], [4.774, 6.322, 25.429], [4.19, 3.777, 22.991], [1.697, 8.899, 21.223], [10.393, 8.441, 20.342], [9.81, 9.048, 24.329], [11.154, 0.582, 23.772], [5.941, 0.949, 14.608], [10.166, 2.177, 26.007], [7.48, 4.715, 17.396], [3.102, 5.416, 23.395], [5.721, 1.068, 24.454], [6.012, 9.37, 18.216], [6.389, 7.361, 17.941], [9.443, 0.706, 24.888], [9.321, 9.92, 21.122], [11.461, 9.065, 23.196], [9.567, 3.833, 25.102], [10.518, 1.917, 21.154], [2.915, 0.612, 21.755], [5.229, 2.39, 21.732], [3.724, 7.449, 24.185], [2.72, 9.38, 23.933], [3.752, 1.727, 20.155], [1.288, 0.796, 17.536], [8.811, 7.75, 19.133], [8.013, 2.807, 19.056], [2.464, 0.993, 13.61], [6.908, 9.455, 14.581], [7.031, 5.631, 19.935], [5.471, 8.331, 13.634], [4.927, 5.09, 21.401], [3.493, 4.676, 10.515], [10.262, 2.281, 18.226], [0.891, 6.674, 14.038], [9.429, 6.348, 14.784], [4.824, 1.34, 15.939], [2.053, 9.326, 17.583], [9.96, 4.518, 16.241], [5.856, 8.394, 20.257], [9.229, 3.75, 17.686], [2.252, 1.669, 18.944], [11.318, 7.46, 18.791], [2.468, 7.077, 18.144], [8.55, 8.117, 13.763], [7.793, 6.316, 18.264], [7.518, 3.744, 21.896], [7.098, 4.412, 12.471], [10.043, 0.22, 16.373], [3.08, 0.532, 16.34], [9.647, 1.562, 15.129], [7.854, 5.233, 13.898], [8.458, 2.436, 16.097], [8.234, 2.89, 12.91]]}, "run_times": ["melt and quench of 2 cells with the learned potential PET-MAD, 64 runs (173 atoms): 2,274 to 6,916 s each on 4 vCPUs (AMD EPYC, Intel Xeon).", "r²SCAN relaxation in VASP, 128 runs (173 atoms): 1,358 to 14,206 s each on 16 vCPUs (AMD EPYC, Intel Xeon).", "HSE06 single point in VASP, 4 runs (173 atoms): 2,264 to 3,886 s each on 16 vCPUs (AMD EPYC, Intel Xeon)."]}